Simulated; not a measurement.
{"material": "amorphous SiO₂/largely crystalline HfO₂ with an oxide layer of 75% Cs and 25% Ga", "family": "dipole layers between amorphous silica and largely crystalline hafnia", "design": {"dopant": "Ga", "codopant": "Cs", "share": 75}, "added_cations_1e14_per_cm2": {"Cs": 5.44, "Ga": 1.81}, "method": "Learned potentials made this structure. NEP89 quenched the two films, and PET-MAD relaxed them, and then, with every mass set to 25 u, melted the middle of the stack at 5000 K, held it at 3200 K for 4.5 ps, cooled it to 1400 K in 9 ps and then to 100 K, and relaxed it. r²SCAN at 500 eV (PAW, Γ point, dipole correction) then relaxed it for up to 12 steps, towards 0.12 eV/Å. Atoms tagged 0 stayed where the potentials put them, and those tagged 2 moved as one body. The undoped stacks' and crystalline oxides' values were calculated beforehand in the DFT code, with the same PAW files. A threshold shift is the vacuum step of a blank, which is the same stack with a layer of HfO₂, less this stack's.", "check_against_measurements": "This method missed its check: for six elements, differences between mean shifts were 0.32 V off, where 0.25 was allowed and predicting no change gives 0.44. That supports a large change's direction, and not its size. The other quantities are unchecked. No measured shift was compared for Cs. No measured shift was compared for Ga.", "limits": "There is no silicon channel, gate metal or fixed charge, and the layer was put at the interface by hand. The potentials have no explicit long-range electrostatics. PET-MAD's energies favour large dipoles more than r²SCAN's do, so it probably exaggerates differences between layers. The slab's free faces can set its gap. The melt's height is fixed by an assumed volume for each oxide, which the added thickness mostly repeats.", "note": "This is one small glass. Its step scatters from glass to glass by 0.6 to 1.2 V, depending on the layer, so only the mean of many is a prediction. A state's shares are as the DFT code divides it among the atoms, and another division would give other shares.", "zero_of_the_shifts": "The blank only adds HfO₂ to HfO₂, which should shift nothing, yet its vacuum step lies 0.26 ± 0.05 V from that of the stack with no layer, for an unknown cause. So the zero of these shifts is unsure by about that much, and those from the blank were mostly more negative than the measured ones.", "threshold_shift_of_all_cells_V": {"mean": -1.679, "standard_error": 0.126, "cells": 123, "mean_from_the_stack_with_no_layer": -1.419}, "r2SCAN": {"vacuum_step_hafnia_less_silica_eV": 2.603, "slab_gap_eV": 1.064, "highest_filled_state_shares": {"Si": 0.0, "O": 0.95, "Hf": 0.04, "Cs": 0.0, "Ga": 0.0}, "lowest_empty_state_shares": {"Si": 0.41, "O": 0.58, "Hf": 0.0, "Cs": 0.01, "Ga": 0.0}, "threshold_shift_V": -4.745, "largest_force_left_eV_per_angstrom": 0.081, "dopants": {"Cs": {"effective_coordination_number": 3.61, "oxygen_bond_angstrom": 2.894, "share_of_its_oxygens_on_Si": 0.27, "share_of_its_oxygens_on_Hf": 0.73}, "Ga": {"effective_coordination_number": 3.98, "oxygen_bond_angstrom": 1.862, "share_of_its_oxygens_on_Si": 0.12, "share_of_its_oxygens_on_Hf": 0.88}}, "Si_O_Si_bridges": 47, "oxygens_on_one_Si": 2, "O_O_bonds": 0}, "structure_from_the_learned_potentials": {"cell_angstrom": [10.5, 10.5, 30.0], "elements": "Si Si O O O Si O Si Si O O Si O O Si O O O O O O Si O O Si Si Si Si O O O Si O O O O Si O Si O O O O O Si O O O Si O O Si O Si O O Si O O O Si O Si O O O O O Si O Si O Hf O Hf O O O O O O O O O Hf Hf Hf Hf O O O O O O O Hf Hf Hf O O O O O Hf Hf O O O O Hf O Hf O O O Hf O Hf Hf O Hf O O Hf O O O O Hf Hf Hf O Hf O O O O O Hf O Hf O O O O Cs O Cs Cs Cs O O Ga Cs Cs O Ga O", "tags": "11010011101110000100101101000010011000100000001101111100010111110011101111111111112121212122211211222122222122221212212212121221212111212111122211111111111111", "positions_angstrom": [[9.856, 3.982, 12.423], [5.741, 7.505, 9.483], [6.332, 1.3, 5.174], [0.929, 6.87, 12.083], [5.314, 8.679, 8.381], [4.929, 1.329, 6.027], [4.594, 1.843, 12.041], [7.885, 3.426, 10.467], [1.318, 10.023, 11.3], [9.841, 3.925, 6.901], [6.337, 3.415, 10.908], [9.524, 9.339, 12.863], [0.607, 3.399, 11.528], [1.359, 10.039, 5.42], [8.41, 9.022, 7.368], [3.289, 8.158, 5.6], [5.456, 6.79, 6.397], [8.691, 4.492, 11.423], [3.045, 9.826, 7.613], [9.927, 9.384, 6.939], [4.468, 6.612, 10.028], [8.284, 3.799, 7.362], [2.697, 2.26, 10.354], [0.586, 9.678, 12.706], [10.483, 0.13, 6.065], [0.192, 6.744, 13.519], [7.74, 1.018, 5.948], [6.879, 6.454, 7.091], [4.402, 2.863, 6.107], [0.426, 1.409, 6.935], [0.584, 0.806, 10.598], [3.821, 6.833, 6.38], [3.861, 0.31, 5.337], [6.888, 1.938, 13.105], [9.4, 2.717, 13.352], [8.003, 7.577, 6.763], [0.567, 2.962, 7.327], [3.082, 6.84, 7.858], [1.067, 2.351, 10.333], [7.867, 2.301, 6.934], [8.279, 9.181, 8.96], [9.19, 0.723, 5.194], [6.716, 6.516, 8.71], [3.444, 5.372, 5.753], [4.472, 10.071, 8.386], [1.948, 3.514, 6.752], [8.779, 0.188, 13.401], [4.396, 0.159, 9.889], [2.856, 9.693, 5.983], [10.146, 5.192, 13.458], [8.485, 1.952, 11.038], [3.338, 5.852, 9.062], [6.836, 7.886, 10.665], [8.391, 1.614, 12.673], [8.104, 3.951, 8.954], [0.556, 2.949, 8.945], [3.469, 4.04, 6.703], [1.112, 6.941, 14.773], [7.447, 10.14, 6.73], [9.453, 7.888, 13.628], [5.771, 2.932, 12.393], [2.766, 0.028, 11.794], [0.838, 7.157, 10.493], [9.716, 7.156, 10.07], [3.98, 4.497, 8.208], [5.157, 0.792, 7.561], [1.866, 6.013, 9.854], [8.847, 9.188, 11.434], [3.672, 1.1, 10.978], [7.414, 4.981, 6.666], [8.435, 8.221, 10.236], [1.352, 8.71, 10.327], [7.362, 6.398, 20.608], [9.415, 2.86, 21.18], [6.127, 9.181, 19.277], [2.433, 2.742, 21.197], [5.038, 7.187, 18.716], [2.506, 9.591, 17.389], [0.203, 5.644, 18.995], [4.005, 9.207, 19.738], [3.813, 3.977, 18.478], [8.006, 2.698, 19.03], [2.366, 9.628, 24.818], [5.901, 7.924, 21.158], [2.364, 2.944, 23.292], [4.198, 3.679, 20.404], [5.863, 8.193, 23.298], [0.528, 6.821, 20.673], [4.114, 6.79, 22.812], [5.94, 2.814, 21.208], [9.366, 9.624, 24.823], [7.614, 9.312, 23.005], [2.363, 1.568, 24.765], [7.792, 7.996, 19.326], [9.324, 0.419, 21.063], [4.116, 0.279, 24.39], [9.315, 9.476, 19.752], [9.308, 4.179, 19.602], [2.364, 6.818, 24.768], [0.614, 9.312, 23.002], [0.617, 6.791, 22.811], [7.814, 5.361, 18.953], [0.614, 4.062, 23.0], [5.864, 2.945, 23.292], [7.615, 0.278, 24.391], [2.362, 4.377, 24.819], [7.613, 6.792, 22.812], [9.498, 8.092, 21.24], [4.113, 1.541, 22.808], [7.615, 5.528, 24.391], [0.617, 1.54, 22.807], [9.365, 2.944, 23.292], [5.455, 5.397, 20.676], [5.866, 4.373, 24.822], [6.008, 0.087, 20.815], [4.114, 5.528, 24.393], [7.616, 1.54, 22.808], [3.955, 8.214, 17.353], [0.615, 5.528, 24.39], [9.365, 6.815, 24.765], [0.599, 1.652, 20.563], [4.115, 4.062, 23.004], [2.699, 5.421, 20.297], [9.365, 8.194, 23.296], [2.28, 7.824, 21.213], [4.118, 9.314, 23.001], [9.364, 1.564, 24.761], [0.645, 3.128, 19.056], [2.366, 8.194, 23.295], [4.0, 0.476, 20.902], [0.615, 0.279, 24.388], [3.962, 7.148, 15.608], [4.082, 7.014, 20.56], [7.724, 0.025, 18.989], [5.864, 9.622, 24.826], [9.24, 5.56, 21.083], [9.365, 4.375, 24.82], [0.185, 0.36, 18.88], [7.545, 1.526, 20.578], [1.996, 0.108, 20.624], [1.963, 4.73, 18.401], [5.866, 1.562, 24.76], [7.615, 4.062, 23.002], [5.862, 6.813, 24.767], [5.524, 9.453, 17.353], [3.872, 1.51, 16.825], [0.465, 8.299, 19.202], [9.328, 7.125, 16.945], [5.84, 6.895, 13.426], [9.131, 1.48, 16.72], [4.245, 1.749, 19.536], [5.34, 4.098, 13.332], [2.375, 6.276, 15.956], [2.621, 3.726, 13.684], [5.981, 4.799, 17.002], [2.42, 6.717, 17.769], [1.707, 9.682, 19.008], [1.944, 4.533, 16.33]]}, "structure_after_r2SCAN": {"cell_angstrom": [10.5, 10.5, 30.0], "elements": "Si Si O O O Si O Si Si O O Si O O Si O O O O O O Si O O Si Si Si Si O O O Si O O O O Si O Si O O O O O Si O O O Si O O Si O Si O O Si O O O Si O Si O O O O O Si O Si O Hf O Hf O O O O O O O O O Hf Hf Hf Hf O O O O O O O Hf Hf Hf O O O O O Hf Hf O O O O Hf O Hf O O O Hf O Hf Hf O Hf O O Hf O O O O Hf Hf Hf O Hf O O O O O Hf O Hf O O O O Cs O Cs Cs Cs O O Ga Cs Cs O Ga O", "tags": "11010011101110000100101101000010011000100000001101111100010111110011101111111111112121212122211211222122222122221212212212121221212111212111122211111111111111", "positions_angstrom": [[9.966, 4.041, 12.413], [5.764, 7.516, 9.501], [6.332, 1.3, 5.174], [0.949, 6.979, 12.135], [5.314, 8.679, 8.381], [4.929, 1.329, 6.027], [4.825, 1.715, 11.892], [7.874, 3.504, 10.51], [1.294, 10.115, 11.36], [9.841, 3.925, 6.901], [6.346, 3.663, 11.002], [9.479, 9.425, 12.912], [0.748, 3.477, 11.537], [1.359, 10.039, 5.42], [8.41, 9.022, 7.368], [3.289, 8.158, 5.6], [5.456, 6.79, 6.397], [8.825, 4.519, 11.368], [3.045, 9.826, 7.613], [9.927, 9.384, 6.939], [4.485, 6.62, 10.012], [8.284, 3.799, 7.362], [2.765, 2.266, 10.31], [0.532, 9.846, 12.757], [10.483, 0.13, 6.065], [0.227, 6.811, 13.592], [7.74, 1.018, 5.948], [6.879, 6.454, 7.091], [4.402, 2.863, 6.107], [0.426, 1.409, 6.935], [0.601, 0.892, 10.614], [3.821, 6.833, 6.38], [3.861, 0.31, 5.337], [6.91, 2.282, 13.229], [9.502, 2.74, 13.289], [8.003, 7.577, 6.763], [0.567, 2.962, 7.327], [3.082, 6.84, 7.858], [1.136, 2.414, 10.349], [7.867, 2.301, 6.934], [8.279, 9.181, 8.96], [9.19, 0.723, 5.194], [6.716, 6.516, 8.71], [3.444, 5.372, 5.753], [4.472, 10.071, 8.386], [1.948, 3.514, 6.752], [8.645, 0.258, 13.374], [4.34, 0.087, 9.883], [2.856, 9.693, 5.983], [10.194, 5.251, 13.452], [8.351, 1.997, 11.068], [3.334, 5.873, 9.085], [6.855, 7.906, 10.667], [8.334, 1.74, 12.723], [8.104, 3.951, 8.954], [0.556, 2.949, 8.945], [3.469, 4.04, 6.703], [1.157, 6.987, 14.833], [7.447, 10.14, 6.73], [9.487, 7.972, 13.665], [5.674, 3.034, 12.404], [2.76, 0.104, 11.838], [0.849, 7.231, 10.554], [9.74, 7.202, 10.075], [3.98, 4.497, 8.208], [5.157, 0.792, 7.561], [1.88, 6.093, 9.879], [8.887, 9.229, 11.44], [3.707, 1.1, 10.971], [7.414, 4.981, 6.666], [8.456, 8.254, 10.269], [1.344, 8.796, 10.385], [7.413, 6.433, 20.845], [9.464, 2.898, 21.374], [6.184, 9.191, 19.489], [2.448, 2.816, 21.395], [5.035, 7.214, 18.914], [2.587, 9.743, 17.595], [0.243, 5.706, 19.193], [4.051, 9.241, 19.916], [3.844, 4.003, 18.656], [8.051, 2.736, 19.235], [2.405, 9.669, 25.025], [5.946, 7.957, 21.347], [2.403, 2.984, 23.5], [4.231, 3.706, 20.61], [5.903, 8.233, 23.505], [0.58, 6.88, 20.886], [4.154, 6.83, 23.019], [5.98, 2.843, 21.4], [9.405, 9.665, 25.03], [7.653, 9.352, 23.213], [2.403, 1.608, 24.972], [7.844, 8.02, 19.543], [9.361, 0.457, 21.278], [4.156, 0.319, 24.597], [9.358, 9.528, 19.978], [9.36, 4.233, 19.819], [2.404, 6.859, 24.975], [0.654, 9.352, 23.21], [0.656, 6.831, 23.018], [7.865, 5.41, 19.166], [0.653, 4.102, 23.207], [5.904, 2.985, 23.5], [7.655, 0.318, 24.598], [2.401, 4.417, 25.026], [7.652, 6.832, 23.019], [9.541, 8.125, 21.435], [4.152, 1.581, 23.016], [7.654, 5.568, 24.598], [0.656, 1.58, 23.014], [9.404, 2.984, 23.499], [5.488, 5.426, 20.868], [5.905, 4.413, 25.029], [6.061, 0.109, 21.006], [4.153, 5.568, 24.601], [7.655, 1.58, 23.015], [3.954, 8.283, 17.586], [0.654, 5.568, 24.598], [9.404, 6.855, 24.973], [0.66, 1.711, 20.795], [4.154, 4.103, 23.212], [2.728, 5.465, 20.452], [9.404, 8.234, 23.504], [2.327, 7.864, 21.41], [4.157, 9.355, 23.208], [9.404, 1.604, 24.968], [0.692, 3.188, 19.241], [2.405, 8.235, 23.503], [4.053, 0.48, 21.148], [0.655, 0.319, 24.596], [3.95, 7.253, 15.778], [4.124, 7.042, 20.79], [7.764, 0.054, 19.17], [5.903, 9.662, 25.034], [9.287, 5.588, 21.3], [9.404, 4.415, 25.027], [0.218, 0.435, 19.095], [7.583, 1.567, 20.799], [2.047, 0.159, 20.84], [1.994, 4.767, 18.596], [5.905, 1.603, 24.967], [7.654, 4.103, 23.21], [5.901, 6.854, 24.975], [5.598, 9.417, 17.531], [4.489, 1.521, 17.148], [0.524, 8.375, 19.403], [9.412, 7.168, 17.202], [5.054, 6.922, 13.322], [9.198, 1.531, 17.047], [4.263, 1.772, 19.784], [4.843, 4.039, 13.247], [2.397, 6.317, 16.11], [2.344, 2.849, 14.379], [6.0, 5.022, 17.264], [2.415, 6.767, 17.906], [1.752, 9.778, 19.209], [1.92, 4.589, 16.462]]}, "run_times": ["melt and quench of 2 cells with the learned potential PET-MAD, 64 runs (158 atoms): 3,193 to 6,081 s each on 4 vCPUs (AMD EPYC).", "r²SCAN relaxation, 125 runs (158 atoms): 126 to 1,366 s each on 16 vCPUs (AMD EPYC, Intel Xeon).", "HSE06 single point, 4 runs (158 atoms): 643 to 978 s each on 16 vCPUs (AMD EPYC, Intel Xeon)."]}